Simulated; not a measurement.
{"formula": "VRh6Ir", "space_group": "P4/mmm", "property": "relaxed structure and formation energy", "method": {"name": "r²SCAN", "program": "dft", "known_error": "On alloys and other crystals with few anions or none in our tests, it missed measured formation enthalpies by 0.05 eV per atom and volumes by 1.5% on average. Its competing phases and elements may have used any of our builds. Put on one zero, their energies agreed within 0.13 meV per atom in nine of ten, but about one magnetic run in fifty ended in another state."}, "notes": ["A learned potential took the relaxation's first steps, and DFT finished it. No distortion of lower symmetry was looked for, except any that an order of spins or orbitals brings, so the crystal may be unstable against one.", "The values with spin–orbit coupling rest on a further run, with no atom moved. All the others leave it out.", "The hull is built from a list of measured and predicted phases of these elements, in the same method. Most of those were relaxed by a learned potential and then loosely by DFT, which in a few left the potential's cell as it was.", "In our tests the cohesive energies of 22 transition metals missed by 0.4 eV per atom on average, and a compound carries its elements' errors in proportion.", "The states at the Fermi level are averaged over about 0.1 eV.", "A label such as Rh1 counts that element's sites, in the structure's order.", "The formation energy is relative to bcc V, fcc Rh and fcc Ir.", "Our list of phases has no other structure of this formula, so none was compared."], "structure": {"cell": {"a": 5.37, "c": 3.79}, "sites": [["V", "1a", 0, 0, 0], ["Rh", "2f", 0, 0.5, 0], ["Rh", "4k", 0.2471, 0.2471, 0.5], ["Ir", "1c", 0.5, 0.5, 0]], "relaxed_in": "r²SCAN", "before_relaxation": {"source": "a calculated one from the Alexandria database", "space_group": "P4/mmm", "cell": {"a": 5.418, "c": 3.835}, "sites": [["V", "1a", 0, 0, 0], ["Rh", "2f", 0, 0.5, 0], ["Rh", "4k", 0.247, 0.247, 0.5], ["Ir", "1c", 0.5, 0.5, 0]]}}, "values": {"formation_energy_eV_per_atom": -0.179, "energy_above_hull_meV_per_atom": 58, "cohesive_energy_eV_per_atom": 5.73, "band_gap_eV": 0.0, "states_at_fermi_level_per_eV_per_atom": 1.02, "unenhanced_sommerfeld_coefficient_mJ_per_K2_per_mol_of_atoms": 2.39, "density_g_per_cm3": 13.08, "volume_Å3_per_atom": 13.66, "magnetic_order": "none", "formation_energy_with_spin_orbit_eV_per_atom": -0.187, "band_gap_with_spin_orbit_eV": 0.0, "states_at_fermi_level_with_spin_orbit_per_eV_per_atom": 0.99, "dimensions_of_bonding": 3, "is_polar": false, "nearest_neighbours_Å": {"Rh–Rh": 2.65, "V–Rh": 2.67, "Rh–Ir": 2.68}, "neighbours": {"V": "12 Rh (8 at 2.67 and 4 at 2.68 Å) [cuboctahedron]", "Rh1": "8 Rh at 2.68 Å, 2 V at 2.68 Å and 2 Ir at 2.68 Å [cuboctahedron]", "Rh2": "8 Rh (2 at 2.65, 4 at 2.68 and 2 at 2.72 Å), 2 V at 2.67 Å and 2 Ir at 2.70 Å [cuboctahedron]", "Ir": "12 Rh (4 at 2.68 and 8 at 2.70 Å) [cuboctahedron]"}, "shortest_distances_of_other_pairs_Å": {"V–V": 3.79, "Ir–Ir": 3.79, "V–Ir": 3.8}, "lowest_mixture_of_other_formulas": [{"formula": "VRh5", "space_group": "Cmmm", "share_of_atoms": 0.5, "formation_energy_eV_per_atom": -0.291, "structure_is_from": "OQMD"}, {"formula": "Rh", "share_of_atoms": 0.333}, {"formula": "VIr3", "space_group": "P6_3/mmc", "share_of_atoms": 0.167, "formation_energy_eV_per_atom": -0.554, "structure_is_from": "the Materials Project"}], "energy_above_that_mixture_meV_per_atom": 58}, "notes_on_the_results": {"notes": ["The VIr₃ in the mixture lies 19 meV per atom below a measured form, which is in space group Pm-3m (COD 1538096).", "No lower state came from starting with parallel or opposed spins. The first, coarse run had moments, which died in the relaxation."]}, "run_times": {"relaxation_and_ground_state": ["The learned potential PET-OMat, first guess at the structure, which DFT may not use (8 atoms): 7 s on 4 vCPUs (Intel Xeon).", "r²SCAN single point, 20 runs: from 7 s (8 atoms, 320 k-points, light settings) to 33 s (16 atoms, 160 k-points, spin-polarised, light settings) on 4 vCPUs, summing to 5.8 min.", "r²SCAN single point (16 atoms, 160 k-points, spin-polarised, light settings): 13 s on 16 vCPUs (AMD EPYC).", "r²SCAN relaxation, 3 runs (8 atoms): from 11 s to 13 s (both of those: 350 k-points, spin-polarised, 5 steps) on 16 vCPUs, summing to 36 s.", "r²SCAN single point with band energies (8 atoms, 432 k-points, bands at 184 k-points): 20 s on 4 vCPUs (Intel Xeon).", "r²SCAN single point with density of states (8 atoms, 250 k-points, 2,000-point k-mesh for the density of states): 18 s on 4 vCPUs (Intel Xeon).", "r²SCAN+SOC single point with density of states (8 atoms, 250 k-points, 2,000-point k-mesh for the density of states): 38 s on 16 vCPUs (Intel Xeon).", "Together these used 50 vCPU-minutes."]}}